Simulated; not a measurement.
{"formula": "Ta4CoAs", "space_group": "I422", "property": "electric field gradients and quadrupole couplings", "method": {"name": "r²SCAN", "program": "dft", "known_error": "In our tests on 74 crystals, none a known magnet or with a U, 83 quadrupole couplings lay typically 10% from the measured ones, but small ones can be far off, and in four salts with nearly degenerate d orbitals Fe's Mössbauer splittings were mostly 1.6 to 3 times too large."}, "notes": ["The gradients are for atoms at rest. Vzz is the tensor's principal value of largest size. A coupling is the size of eQVzz/h, for the isotope's tabulated quadrupole moment Q (Stone, IAEA, INDC(NDS)-0833, 2021).", "Spin–orbit coupling is left out, which can move the gradients at and beside Ta. In our tests it moved some heavy elements' by next to nothing, and Bi's in Bi₂Se₃ by over half.", "The gradients are those of the magnetic state, whose order, uneven filling of the orbitals or slight distortion can give a site a gradient or an asymmetry that the structure's symmetry forbids. Where it makes a site's atoms differ, the largest is given. An NQR line leaves out the hyperfine field of that order, which would split it."], "caution": "Some of these results are doubtful; see the notes after them.", "structure": {"cell": {"a": 6.191, "c": 4.994}, "sites": [["Ta", "8j", 0.1593, 0.6593, 0.25], ["Co", "2a", 0, 0, 0], ["As", "2b", 0, 0, 0.5]], "relaxed_in": "r²SCAN", "starting_structure": "a calculated one, made by putting other elements into a structure from the Materials Project or the Crystallography Open Database and relaxing it with the learned potential PET-OMat"}, "values": {"sites": {"Ta": {"Vzz_1e21_V_per_m2": 20.7, "asymmetry": 0.97, "isotope": "181Ta", "quadrupole_coupling_size_MHz": 1583, "highest_NQR_line_MHz": 305}, "Co": {"Vzz_1e21_V_per_m2": 7.49, "asymmetry": 0.01, "isotope": "59Co", "quadrupole_coupling_size_MHz": 76.0, "highest_NQR_line_MHz": 16.3}, "As": {"Vzz_1e21_V_per_m2": 5.0, "asymmetry": 0.0, "Vzz_axis": "along c (towards a neighbouring Co)", "isotope": "75As", "quadrupole_coupling_size_MHz": 37.6, "highest_NQR_line_MHz": 18.8}}}, "ground_state": {"method": "r²SCAN", "program": "dft", "energy_above_hull_meV_per_atom": 0, "magnetic_order": "antiferromagnetic", "kind_of_order_is_decided_in_this_method": false}, "notes_on_the_results": {"notes": ["By Löwdin's projections, As's p orbital along the axis of Vzz holds 1.22 electrons, and the two across it 1.25 each on average. These counts move charge from anions to cations, so they compare only between sites with like neighbours, and to about 0.03 electron. In our tests an imbalance of under 0.2 electron followed the gradient poorly.", "At Ta and Co, a coarser mesh of k-points may change the gradient by up to a quarter, or by 0.04 × 10²¹ V/m² where it is small.", "Where the asymmetry is near 1, Vzz's sign and axis say little.", "The remaining notes are on the crystal's structure and ground state.", "The magnetic order is undecided, since the lowest states are too close to rank with confidence. Only some starts reach its moments, and DFT often gives such a metal moments that the real one lacks, so this one's may not be real."]}, "run_times": {"this_property": ["r²SCAN single point with electric field gradients, 2 runs (12 atoms, spin-polarised): 82 s (500 k-points) and 2.4 min (1,024 k-points) on 16 vCPUs (AMD EPYC).", "r²SCAN single point (12 atoms, 500 k-points, spin-polarised): 85 s on 16 vCPUs (AMD EPYC).", "Together these used 83 vCPU-minutes."]}}